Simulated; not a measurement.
{"formula": "Ca5TeSe4", "space_group": "I4/m", "property": "surface energy and band edges", "of": {"face": "(1 1 0)", "terminations": ["CaTe, with CaSe at 1.35 Å beneath it as cut", "CaSe, with CaSe at 1.39 Å and CaSe at 2.61 Å beneath it as cut"]}, "method": {"name": "r²SCAN+rVV10 on a slab, with HSE06 for the band edges that are marked so", "program": "dft", "known_error": "In our tests on ten faces, ionisation energies were on average 0.4 eV off in HSE06 and 0.8 in r²SCAN, and up to 1.1 and 1.7 too low (MgO), and seven faces' affinities 0.3 and 0.4 eV off on average, and up to 0.9 and 1.2; the surface energy is untested."}, "notes": ["The cut breaks 9.9 Ca–Se (2.97 to 3.01 Å) and 5.0 Ca–Te (3.10 Å) bonds per nm², for the two new faces together.", "The slab's two sides differ, so its energy and stress are their means, and any pair of numbers is in the order of the terminations.", "The slab is bare and stoichiometric. A learned potential (PET-OMat) chose its cut and starting positions, from which r²SCAN+rVV10 relaxed it, with its middle held. A reconstruction may have been missed.", "The remaining notes are on the crystal's structure and ground state.", "The gap in r²SCAN+rVV10 is typically 20 to 30% too narrow, by our tests.", "With spin–orbit coupling a gap in r²SCAN+rVV10 is usually too narrow, so it needn't be nearer the real one than the gap without."], "structure": {"cell": {"a": 9.48, "c": 6.014}, "sites": [["Ca", "2a", 0, 0, 0], ["Ca", "8h", 0.1897, 0.3952, 0], ["Te", "2b", 0, 0, 0.5], ["Se", "8h", 0.1026, 0.6991, 0]], "relaxed_in": "r²SCAN+rVV10", "starting_structure": "a calculated one from the Alexandria database", "slab": {"atoms": 30, "thickness_A": 20.1, "surface_cell": {"a": 6.01, "b": 7.35, "gamma": 65.8}}}, "values": {"mean_surface_energy_J_per_m2": 0.73, "ionisation_energy_eV": [5.4, 4.81], "electron_affinity_eV": [3.11, 2.52], "ionisation_energy_hse06_eV": [5.62, 5.04], "electron_affinity_hse06_eV": [2.85, 2.26], "mean_tensile_surface_stress_averaged_over_directions_N_per_m": 0.7, "outer_atoms_move_out_from_slab_middle_A": [{"Ca": -0.21, "Te": 0.24}, {"Ca": -0.16, "Se": 0.01}]}, "ground_state": {"method": "r²SCAN+rVV10", "program": "dft", "energy_above_hull_meV_per_atom": 20, "magnetic_order": "none"}, "notes_on_the_results": {"notes": ["The values leave out spin–orbit coupling, which takes the crystal's gap from 2.29 to 2.12 eV, and can move both band edges.", "Another cut of this face gives 0.76 J/m²."]}, "run_times": {"this_property": ["The learned potential PET-OMat, first guess at the structure, which DFT may not use (10 atoms): 11 s on 4 vCPUs (Intel Xeon).", "The learned potential PET-OMat, screening and relaxations of candidate slabs, 3 runs (at most 128 atoms): from 41 s (1 face) to 2.8 min (14 faces) on 16 vCPUs (Intel Xeon), summing to 4.1 min.", "r²SCAN+rVV10 relaxation in a fixed cell, 8 runs (cell with vacuum): from 16 s (40 atoms, 4 k-points, 4 steps) to 61 s (60 atoms, 6 k-points, 4 steps) on 16 vCPUs (Intel Xeon), summing to 4.4 min.", "r²SCAN+rVV10 single point, 10 runs: from 13 s (20 atoms, 32 k-points) to 49 s (60 atoms, 8 k-points, cell with vacuum) on 16 vCPUs (Intel Xeon), summing to 4.6 min.", "r²SCAN+rVV10 single point, 7 runs: from 11 s (10 atoms, 4×4×4 k-mesh) to 51 s (40 atoms, 4 k-points, cell with vacuum) on 4 vCPUs (Intel Xeon), summing to 3.7 min.", "r²SCAN+rVV10 single point with band energies, 4 runs (cell with vacuum): from 56 s (60 atoms, 9 k-points, bands at 8 k-points) to 2.1 min (60 atoms, 8 k-points, bands at 15 k-points) on 16 vCPUs (Intel Xeon), summing to 6.4 min.", "r²SCAN+rVV10 single point with band energies (10 atoms, 45 k-points, bands at 1 k-point): 8 s on 4 vCPUs (Intel Xeon).", "HSE06 single point with band energies (10 atoms, 45 k-points, bands at 3 k-points): 29 s on 16 vCPUs (AMD EPYC).", "HSE06 single point, 4 runs (cell with vacuum): from 40 s (40 atoms, 2 k-points) to 2.1 min (40 atoms, 4 k-points) on 16 vCPUs (Intel Xeon), summing to 4.4 min.", "Together these used 6.8 vCPU-hours.", "These runs were for 4 cuts of its faces together."]}}